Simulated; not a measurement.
{"material": "amorphous Hf₂Y₂O₇ on GaN", "family": "amorphous insulators on GaN and silicon carbide", "design": {"channel": "GaN", "host": "Y", "guest": "Hf", "share": 0.5, "nitrogen": 0}, "what": "one cell of amorphous Hf₂Y₂O₇", "formula": "Hf18Y18O63", "method": "Quenched from the melt with the learned potential PET-MAD, which also gave the vibrations, and relaxed with its cell in r²SCAN (our DFT code). The gap with vibrations is from one snapshot, so its difference from the gap at rest is noisy. A gap is at Γ. It passes over one filled level for every 20 anions, and up to as many empty ones that are spread over fewer than ten atoms. The optical permittivity is from r²SCAN in VASP.", "check_against_measurements": {"summary": "Barriers for holes were compared with 18 photoemission values from three groups, mostly of simple oxides on GaN. A change of insulator within one group's values was 0.63 eV off, against 1.03 eV for predicting no change, but among the metal oxides alone it was hardly better than predicting no change. Barriers for electrons failed the same check (1.6 eV off, no better than no change), and oxynitrides, the interface's own dipole and the other properties are unchecked.", "properties": {"barrier for holes": {"bar": "missed, with an error in a change of 0.63 eV, where 0.5 was allowed and predicting no change gives 1.03", "least_change_taken_as_resolved": "0.65 eV"}}, "failed": {"barrier for electrons": "an error in a change of 1.63 eV, against a bar of 0.50 and 1.60 for predicting no change"}}, "known_limit": "Against 12 measured cases on GaN and SiC, ten of this method's conduction edges were within about 0.8 eV, as often high as low. MgO's was about 3 eV too low, and that of an oxide of Al and Ti 1.5 eV too high. So a change in the barrier for electrons between insulators was no better than predicting none.", "caveats": ["By our own rule, a cell is partly crystallised if its cations' strongest Bragg peak is over half a perfect crystal's. Glassy ones have 0.15 to 0.4 of it, and some lie between.", "The hybrid's gaps of these glasses can miss those of real films by about 2 eV either way. Silica's is 9.9 eV against a measured 8.9 (Afanas'ev and Stesmans, 2000), and MgO's barriers on GaN are 2.3 eV for holes and 0.1 for electrons, against a measured 1.2 and 2.8 (Supardan and colleagues, 2019)."], "quench_ps": 13.8, "partly_crystallised": false, "density_g_cm3": 6.857, "optical_permittivity_zz": 3.782, "gap_ev": {"r2scan": 4.388, "hse06": 5.415, "dielectric_dependent_pbe0": 6.292, "dielectric_dependent_pbe0_with_vibrations": 5.993}, "cations": {"Hf": {"anions_around": 5.889, "median_bond_angstrom": 2.092}, "Y": {"anions_around": 6.722, "median_bond_angstrom": 2.315}}, "largest_force_left_ev_angstrom": 0.045, "structure_from_learned_potential": {"lattice_angstrom": [[11.266, 0.0, 0.0], [0.0, 11.266, 0.0], [0.0, 0.0, 11.266]], "sites_fractional": [["Hf", 0.8827, 0.7945, 0.1032], ["Hf", 0.3867, 0.6517, 0.7908], ["Hf", 0.6348, 0.3268, 0.4241], ["Y", 0.403, 0.8917, 0.5097], ["Y", 0.1952, 0.1338, 0.7274], ["O", 0.1016, 0.0164, 0.2157], ["O", 0.8476, 0.6716, 0.4087], ["Hf", 0.9654, 0.6009, 0.2965], ["O", 0.2341, 0.027, 0.9507], ["O", 0.2617, 0.6223, 0.668], ["O", 0.2066, 0.353, 0.7299], ["O", 0.0904, 0.8165, 0.805], ["O", 0.2401, 0.656, 0.9004], ["Hf", 0.0976, 0.3465, 0.547], ["O", 0.7659, 0.1241, 0.7096], ["O", 0.5178, 0.0314, 0.1137], ["O", 0.2223, 0.7957, 0.0977], ["O", 0.5508, 0.7091, 0.8767], ["Y", 0.2175, 0.3051, 0.0633], ["O", 0.4485, 0.5117, 0.5375], ["Y", 0.4176, 0.0998, 0.9473], ["O", 0.9891, 0.9066, 0.011], ["Hf", 0.2155, 0.8513, 0.9322], ["O", 0.3232, 0.9894, 0.3479], ["Y", 0.3666, 0.3576, 0.6259], ["O", 0.5357, 0.4898, 0.0887], ["Y", 0.9002, 0.9162, 0.8282], ["Y", 0.027, 0.0994, 0.0518], ["O", 0.9751, 0.8121, 0.2662], ["O", 0.3744, 0.8457, 0.8472], ["O", 0.9881, 0.6471, 0.1153], ["O", 0.708, 0.7076, 0.1847], ["O", 0.093, 0.2489, 0.1912], ["O", 0.8829, 0.1349, 0.2008], ["O", 0.1452, 0.6286, 0.293], ["Y", 0.1836, 0.8441, 0.283], ["Y", 0.2964, 0.5943, 0.4229], ["O", 0.5719, 0.0328, 0.8612], ["O", 0.8423, 0.7296, 0.943], ["O", 0.4284, 0.2901, 0.0123], ["Y", 0.882, 0.5634, 0.5627], ["O", 0.831, 0.9743, 0.4399], ["O", 0.9876, 0.5542, 0.8504], ["O", 0.3074, 0.4384, 0.177], ["Hf", 0.7144, 0.6661, 0.8412], ["Hf", 0.4586, 0.3481, 0.1868], ["Y", 0.5656, 0.1444, 0.6839], ["O", 0.8963, 0.3352, 0.9053], ["Hf", 0.103, 0.6411, 0.7479], ["O", 0.2303, 0.2073, 0.5476], ["O", 0.6266, 0.3036, 0.7893], ["Hf", 0.7737, 0.2216, 0.8613], ["O", 0.113, 0.2191, 0.9125], ["O", 0.4507, 0.4857, 0.8106], ["O", 0.2546, 0.9591, 0.6335], ["O", 0.5814, 0.6919, 0.4022], ["O", 0.7117, 0.5078, 0.9237], ["Y", 0.1919, 0.1433, 0.3506], ["Y", 0.9278, 0.3042, 0.2954], ["Y", 0.8922, 0.1222, 0.5648], ["O", 0.3864, 0.1787, 0.7646], ["O", 0.7917, 0.9278, 0.1935], ["O", 0.0344, 0.4804, 0.6562], ["O", 0.7255, 0.845, 0.7794], ["O", 0.0165, 0.7177, 0.6099], ["Hf", 0.5627, 0.4018, 0.926], ["Y", 0.8938, 0.5055, 0.0135], ["Hf", 0.939, 0.9875, 0.3025], ["O", 0.8794, 0.4676, 0.2066], ["O", 0.5577, 0.9486, 0.3741], ["O", 0.076, 0.9641, 0.4325], ["O", 0.9884, 0.4606, 0.4212], ["O", 0.5508, 0.4489, 0.3112], ["O", 0.7288, 0.6243, 0.6724], ["O", 0.0027, 0.9934, 0.6754], ["O", 0.7868, 0.2454, 0.4312], ["O", 0.1149, 0.4475, 0.9988], ["O", 0.5836, 0.2166, 0.2692], ["Hf", 0.5893, 0.6051, 0.5525], ["Hf", 0.1089, 0.8769, 0.5822], ["Hf", 0.5493, 0.8766, 0.7809], ["Y", 0.7172, 0.8287, 0.3558], ["O", 0.839, 0.0774, 0.9513], ["O", 0.7024, 0.47, 0.5061], ["O", 0.2391, 0.4247, 0.48], ["O", 0.2434, 0.7808, 0.4665], ["O", 0.3949, 0.6617, 0.2468], ["O", 0.3483, 0.205, 0.2353], ["Hf", 0.4718, 0.0666, 0.2755], ["Hf", 0.5593, 0.6109, 0.2264], ["O", 0.6732, 0.2579, 0.0093], ["Hf", 0.0542, 0.3735, 0.8226], ["O", 0.5306, 0.9652, 0.631], ["Y", 0.7107, 0.0976, 0.1119], ["Y", 0.2101, 0.5984, 0.1033], ["O", 0.0254, 0.2138, 0.4361], ["O", 0.4878, 0.7332, 0.6498], ["O", 0.0059, 0.2477, 0.6834], ["O", 0.5184, 0.2549, 0.5308]]}, "structure_after_r2scan": {"lattice_angstrom": [[11.134, 0.219, -0.098], [0.219, 11.459, 0.001], [-0.098, 0.001, 11.054]], "sites_fractional": [["Hf", 0.9561, 0.7989, 0.0845], ["Hf", 0.3926, 0.6467, 0.7978], ["Hf", 0.6099, 0.348, 0.4484], ["Y", 0.4228, 0.8808, 0.5069], ["Y", 0.2125, 0.1142, 0.7213], ["O", 0.0958, 0.0103, 0.1991], ["O", 0.842, 0.6729, 0.4067], ["Hf", 0.9751, 0.6013, 0.3062], ["O", 0.2467, 0.0192, 0.9281], ["O", 0.267, 0.5955, 0.67], ["O", 0.191, 0.3127, 0.7137], ["O", 0.1055, 0.8174, 0.7698], ["O", 0.2329, 0.6593, 0.8975], ["Hf", 0.1068, 0.342, 0.5409], ["O", 0.7685, 0.1003, 0.7103], ["O", 0.528, 0.0436, 0.1274], ["O", 0.1658, 0.7978, 0.0859], ["O", 0.5671, 0.6879, 0.8635], ["Y", 0.211, 0.3144, 0.0706], ["O", 0.4702, 0.4945, 0.5568], ["Y", 0.4159, 0.1075, 0.9634], ["O", 0.0092, 0.9174, 0.9606], ["Hf", 0.2058, 0.8534, 0.9192], ["O", 0.3293, 0.9886, 0.3417], ["Y", 0.3764, 0.3611, 0.6625], ["O", 0.5351, 0.4881, 0.0951], ["Y", 0.8928, 0.95, 0.7966], ["Y", 0.0212, 0.1119, 0.0449], ["O", 0.99, 0.8017, 0.2697], ["O", 0.381, 0.8254, 0.8629], ["O", 0.0187, 0.6285, 0.121], ["O", 0.6499, 0.7283, 0.1904], ["O", 0.0768, 0.2529, 0.1848], ["O", 0.8691, 0.1305, 0.1969], ["O", 0.1561, 0.6242, 0.3135], ["Y", 0.1992, 0.8384, 0.2837], ["Y", 0.2928, 0.5895, 0.4594], ["O", 0.5704, 0.0194, 0.8846], ["O", 0.8346, 0.7054, 0.0031], ["O", 0.429, 0.2967, 0.0172], ["Y", 0.8834, 0.5671, 0.5743], ["O", 0.83, 0.9783, 0.4301], ["O", 0.9309, 0.6049, 0.8102], ["O", 0.2966, 0.4439, 0.1823], ["Hf", 0.7478, 0.6637, 0.8476], ["Hf", 0.4528, 0.3553, 0.1938], ["Y", 0.5681, 0.1292, 0.6941], ["O", 0.9114, 0.3299, 0.9393], ["Hf", 0.1013, 0.6354, 0.7458], ["O", 0.2179, 0.1866, 0.5324], ["O", 0.6328, 0.304, 0.7775], ["Hf", 0.7944, 0.2388, 0.8366], ["O", 0.1288, 0.2164, 0.9142], ["O", 0.4429, 0.4753, 0.8248], ["O", 0.2711, 0.9493, 0.6324], ["O", 0.5499, 0.7077, 0.4095], ["O", 0.721, 0.499, 0.9176], ["Y", 0.1828, 0.1336, 0.3423], ["Y", 0.9041, 0.3052, 0.2927], ["Y", 0.8786, 0.1315, 0.5496], ["O", 0.3934, 0.1786, 0.7742], ["O", 0.823, 0.9119, 0.1603], ["O", 0.048, 0.4737, 0.6689], ["O", 0.7366, 0.8433, 0.8149], ["O", 0.0397, 0.7055, 0.5872], ["Hf", 0.5762, 0.398, 0.9342], ["Y", 0.9025, 0.5086, 0.0218], ["Hf", 0.9384, 0.9798, 0.2933], ["O", 0.8785, 0.4776, 0.2119], ["O", 0.5674, 0.9601, 0.3835], ["O", 0.085, 0.9595, 0.4214], ["O", 0.993, 0.4612, 0.4286], ["O", 0.5231, 0.4671, 0.3258], ["O", 0.729, 0.657, 0.6635], ["O", 0.0188, 0.0128, 0.6587], ["O", 0.7664, 0.2593, 0.4353], ["O", 0.112, 0.4578, 0.9647], ["O", 0.5567, 0.2393, 0.2994], ["Hf", 0.5908, 0.6132, 0.5559], ["Hf", 0.1232, 0.8727, 0.5786], ["Hf", 0.5523, 0.8637, 0.8006], ["Y", 0.7118, 0.8224, 0.3419], ["O", 0.8527, 0.0909, 0.9312], ["O", 0.7098, 0.4806, 0.5135], ["O", 0.2507, 0.4125, 0.4903], ["O", 0.2562, 0.7814, 0.4708], ["O", 0.3655, 0.6944, 0.2144], ["O", 0.3348, 0.2032, 0.2182], ["Hf", 0.4749, 0.0801, 0.2881], ["Hf", 0.5278, 0.6239, 0.2257], ["O", 0.6796, 0.2526, 0.9986], ["Hf", 0.0504, 0.3562, 0.8227], ["O", 0.5396, 0.9499, 0.6468], ["Y", 0.7158, 0.0747, 0.0741], ["Y", 0.2148, 0.6056, 0.1049], ["O", 0.0131, 0.2186, 0.4332], ["O", 0.4724, 0.7273, 0.6511], ["O", 0.9308, 0.2703, 0.707], ["O", 0.5107, 0.2529, 0.5529]]}, "run_times": ["r²SCAN and HSE06 on the channel's crystal in our DFT code (4 atoms): 11 s on 16 vCPUs (Intel Xeon).", "melt, quench and vibrations of the glass with PET-MAD, 6 runs (99 atoms): 831 to 927 s each on 4 vCPUs (Intel Xeon).", "r²SCAN relaxation of the glass in our DFT code, 6 runs (99 atoms): 112 to 301 s each on 16 vCPUs (AMD EPYC, Intel Xeon).", "levels of the glass in our DFT code, once with HSE06 and twice with dielectric-dependent PBE0, 6 runs (99 atoms): 342 to 863 s each on 16 vCPUs (AMD EPYC, Intel Xeon).", "melt and quench of the insulator on the channel with PET-MAD, 10 runs (276 atoms): 702 to 2,111 s each on 16 vCPUs (AMD EPYC, Intel Xeon).", "r²SCAN relaxation of the stack in our DFT code, 10 runs (366 atoms): 474 to 1,576 s each on 16 vCPUs (AMD EPYC, Intel Xeon)."]}